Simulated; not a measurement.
{"formula": "NdHg2", "space_group": "P6/mmm", "property": "plasma frequency and Fermi velocity", "method": {"name": "r²SCAN", "program": "Our DFT code and BoltzTraP2 26.3.1", "known_error": "In our tests on 28 metals, its plasma frequencies missed the measured ones by 13% in the median and were mostly too high, most of all in the magnets Fe and FeSn, at 1.7 and 2.6 times the measured."}, "notes": ["BoltzTraP2 interpolated the bands from 303 irreducible k-points. The sums over the Fermi surface are at 300 K, without spin–orbit coupling. The plasma frequency is Drude's, unscreened. All electrons are taken to have one mean free path λ, which isn't calculated. Correlations that make electrons heavier are left out.", "The remaining notes are on the crystal's structure and ground state.", "A measured crystal that otherwise matches it is reported with a distortion to a lower symmetry, which the calculated one lacks.", "Nd is calculated as trivalent, with its 4f electrons held in the core, so their moment and levels are left out. Its PAW file is pslibrary's, regenerated with an added f projector that was set by agreement with VASP.", "The ground state's values with spin–orbit coupling are our DFT code's without it, plus the changes that VASP finds in r²SCAN, since our DFT code can't add it with our PAW files that hold 4f electrons in the core."], "structure": {"cell": {"a": 4.952, "c": 3.577}, "sites": [["Nd", "1a", 0, 0, 0], ["Hg", "2d", "1/3", "2/3", 0.5]], "relaxed_in": "r²SCAN", "starting_structure": "a measured one from the Crystallography Open Database"}, "values": {"plasma_frequency_eV": 5.11, "rms_fermi_velocity_1e5_m_per_s": 6.13, "resistivity_times_mean_free_path_1e-16_ohm_m2": 12.3, "lowest_plasma_frequency_eV": 4.46, "highest_plasma_frequency_eV": 6.21, "resistivity_times_mean_free_path_along_best_axis_1e-16_ohm_m2": 7.87, "resistivity_times_mean_free_path_along_worst_axis_1e-16_ohm_m2": 17.2}, "ground_state": {"method": "r²SCAN", "program": "our DFT code", "energy_above_hull_meV_per_atom": 0, "magnetic_order_without_4f_moments": "none"}, "notes_on_the_results": {"notes": ["The plasma frequency is 4.46 eV in the ab plane and 6.21 along c, with a root mean square of 5.11. On their own k-mesh, these sums have 0.67 states per eV and atom at the Fermi level.", "The resistivity times λ is 17.2 × 10⁻¹⁶ Ω m² in the ab plane and 7.87 along c, with a harmonic mean of 12.3.", "The remaining notes are on the crystal's structure and ground state.", "The crystal's relaxation began in space group P-3m1 with 3 atoms in the primitive cell, and ended within 0.03 Å of the higher symmetry of space group P6/mmm."]}, "run_times": {"this_property": ["Our DFT code, r²SCAN single point with band energies, 3 runs (3 atoms, 704 k-points): from 9 s (bands at 119 k-points) to 13 s (bands at 320 k-points) on 4 vCPUs (AMD EPYC), summing to 31 s.", "BoltzTraP2, band interpolation and Boltzmann transport, 2 runs (3 atoms, 4 bands): 11 s (119 irreducible k-points) and 15 s (303 irreducible k-points) on 4 vCPUs (AMD EPYC).", "Together these used 3.8 vCPU-minutes."]}}